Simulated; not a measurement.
{"material": "ScIn₃ on Si(001)", "family": "metallic compounds on silicon and germanium", "design": {"semiconductor": "Si", "face": "(001)", "contact": "ScIn3"}, "name": "ScIn₃ on Si(001)", "semiconductor": "Si", "semiconductor_face": "(001)", "contact": "ScIn3", "contact_structure": "relaxed from COD 1539387", "contact_space_group": "Pm-3m", "spin": "none, so any magnetic order is left out", "terminating_element": null, "segregated_element": null, "method": "Periodic cells of alternating semiconductor and contact, each with two interfaces and its own orientation of the contact, which takes the strain. The learned potential PET-MAD chose each cell's endings and arrangement. Our DFT code then relaxed all but the semiconductor's middle in r²SCAN (PAW, 480 eV). A barrier joins r²SCAN's Fermi level to the bulk's HSE06 band edges through the electrostatic potential in that middle, with spin–orbit coupling in the valence edge. It and the interface energy are means of the cell's two interfaces. The interface energy is against the bulk semiconductor and the strained contact, whose strain energy is the learned potential's, at the chemical potentials given, which are in the middle of any range that is left free, and against the pure element for any added atoms. That with no reservoir has each cell at the potentials that favour it least, of those that the two crystals allow. A relaxation has settled once its forces are under 0.12 eV/Å and the next step promises under 0.03 eV, or once they are under 0.35 eV/Å and two steps have gained under 0.03 eV.", "check_against_measurements": {"summary": "This method failed its comparison with measurements on such contacts. Against published barriers of 12 compound contacts on Si and Ge, half of them sputtered nitrides and most with one reading, it was 0.30 eV off (root mean square). The difference between two contacts was 0.36 eV off, which is worse than the 0.26 eV of predicting none, and had the right sign in only 7 of 18 pairs that differ by 0.2 eV or more. Three of the nitrides, including the worst miss, had an amorphous layer at the interface, which the calculation lacks, but it fails without them too. SiGe and interface energies are unchecked. So these values are this method's, and aren't known to be a real contact's.", "properties": {}}, "notes": ["every interface is clean and at 0 K; the search lets the outer 3 to 4 Å of each crystal mix, which for a reactive metal can take up most or all of the contact, as that may be only 11 Å thick", "the search is short and can miss the lowest arrangement, and the barriers have no image lowering or band bending", "the k-mesh is shifted to leave out the zone's centre, so states at a band's very edge aren't sampled; a negative barrier means that the Fermi level lies in the band, and its size is rough", "VASP supplied the band edges' small steps from the k-mesh to the true extrema, and the spin–orbit shift"], "caution": "Some of these results are doubtful; see the notes after them.", "electron_barrier_eV": 0.14, "hole_barrier_eV": 0.98, "hse06_band_gap_eV": 1.12, "interface_energy_J_per_m2": 0.76, "interface_energy_with_no_reservoir_J_per_m2": 1.25, "values_are": "means over the cells", "cells_without_a_result": 0, "barrier_standard_error_eV": 0.08, "barrier_standard_error_is": "from the 0.14 eV by which such a contact's cells usually scatter", "chemical_potentials_against_the_elements_eV": {"Si": 0.0, "Sc": -0.81, "In": -0.27}, "cells": [{"contact_face": "(110)", "contact_strains_percent": [5.0, -1.1], "area_angstrom2": 88.8, "formula": "In36Sc18Si103", "electron_barrier_eV": 0.18, "hole_barrier_eV": 0.94, "interface_energy_J_per_m2": 0.82, "rough_electron_barriers_at_the_semiconductors_upper_and_lower_faces_from_the_field_in_its_middle_eV": [0.08, 0.27], "depth_of_the_deepest_atom_whose_bonding_differs_from_the_bulks_angstrom": 4.1, "k_mesh": [4, 2, 1], "largest_force_eV_per_angstrom": 0.053, "relaxation_settled": true, "thickest_mixed_layer_angstrom": 1.0, "contact_atoms": 54, "contact_atoms_over_3.6_angstrom_from_the_semiconductors": 32, "structure_from_the_learned_potential": {"lattice_angstrom": [[7.693, 0.0, 0.0], [0.0, 11.539, 0.0], [2.548, -2.875, 37.151]], "species": ["In", "In", "In", "Sc", "Sc", "Sc", "In", "In", "In", "In", "In", "In", "In", "In", "Sc", "Sc", "Sc", "In", "Sc", "Si", "Si", "Si", "Si", "Si", "Si", "Sc", "Si", "Si", "Si", "Si", "Si", "Si", "Si", "Si", "Si", "Si", "Si", "Si", "Si", "Si", "Si", "Si", "Si", "Si", "Si", "Si", "Si", "Si", "Si", "Si", "Si", "Si", "Si", "Si", "Si", "Si", "Si", "Si", "Si", "Si", "Si", "Si", "Si", "Si", "Si", "Si", "Si", "Si", "Si", "Si", "Si", "Si", "Si", "Si", "Si", "Si", "Si", "Si", "Si", "Si", "Si", "Si", "Si", "Si", "Si", "Si", "Si", "Si", "Si", "Si", "Si", "Si", "Si", "Si", "Si", "Si", "Si", "Si", "Si", "Si", "Si", "Si", "Si", "Si", "Si", "Si", "Si", "Si", "Si", "Si", "Si", "Si", "Si", "Si", "Si", "Si", "Si", "Si", "Si", "Si", "Si", "Si", "Sc", "Sc", "Sc", "Sc", "Si", "In", "In", "In", "In", "In", "In", "Sc", "Sc", "In", "In", "Sc", "In", "In", "In", "In", "In", "In", "In", "Sc", "Sc", "Sc", "In", "In", "In", "In", "In", "In", "In", "In", "In"], "cartesian_positions_angstrom": [[4.491, 2.877, -15.384], [1.901, 6.717, -15.363], [7.079, 10.58, -15.385], [1.945, 0.935, -15.371], [4.52, 8.64, -15.302], [7.035, 4.826, -15.027], [4.342, 5.664, -13.969], [7.19, 7.843, -13.848], [7.048, 1.866, -13.846], [4.55, 0.064, -13.733], [1.904, 9.632, -13.656], [1.982, 3.74, -13.645], [2.018, 0.952, -12.284], [4.323, 8.95, -12.236], [2.008, 6.529, -12.194], [4.613, 3.065, -12.184], [7.089, 10.736, -12.203], [7.498, 4.092, -11.698], [5.823, 6.494, -11.708], [7.654, 1.673, -10.406], [3.88, 5.174, -10.39], [0.017, 9.023, -10.195], [3.753, 1.32, -10.116], [3.883, 10.441, -10.062], [0.139, 6.562, -10.01], [3.867, 7.794, -9.473], [5.781, 1.872, -8.947], [5.81, 5.804, -8.908], [2.016, 5.728, -8.907], [1.876, 9.666, -8.86], [5.863, 9.699, -8.828], [1.809, 1.839, -8.872], [5.778, 3.832, -7.583], [1.9, 3.797, -7.536], [5.805, 0.045, -7.44], [1.999, 7.701, -7.464], [5.752, 7.728, -7.456], [1.853, 11.534, -7.428], [3.836, -0.004, -6.134], [3.851, 3.85, -6.179], [3.869, 7.697, -6.068], [-0.016, 0.003, -6.062], [-0.015, 3.843, -6.154], [0.023, 7.693, -6.148], [3.846, 1.923, -4.76], [3.846, 5.77, -4.76], [3.846, 9.616, -4.76], [0.0, 1.923, -4.76], [0.0, 5.77, -4.76], [0.0, 9.616, -4.76], [5.77, 9.616, -3.4], [5.77, 1.923, -3.4], [5.77, 5.77, -3.4], [1.923, 9.616, -3.4], [1.923, 1.923, -3.4], [1.923, 5.77, -3.4], [5.77, 11.539, -2.04], [5.77, 3.846, -2.04], [5.77, 7.693, -2.04], [1.923, 11.539, -2.04], [1.923, 3.846, -2.04], [1.923, 7.693, -2.04], [0.0, 7.693, -0.68], [0.0, 0.0, -0.68], [0.0, 3.846, -0.68], [3.846, 7.693, -0.68], [3.846, 0.0, -0.68], [3.846, 3.846, -0.68], [0.0, 9.616, 0.68], [0.0, 1.923, 0.68], [0.0, 5.77, 0.68], [3.846, 9.616, 0.68], [3.846, 1.923, 0.68], [3.846, 5.77, 0.68], [1.923, 5.77, 2.04], [1.923, 9.616, 2.04], [1.923, 1.923, 2.04], [5.77, 5.77, 2.04], [5.77, 9.616, 2.04], [5.77, 1.923, 2.04], [1.923, 7.693, 3.4], [1.923, 11.539, 3.4], [1.923, 3.846, 3.4], [5.77, 7.693, 3.4], [5.77, 11.539, 3.4], [5.77, 3.846, 3.4], [3.846, 3.846, 4.76], [3.846, 7.693, 4.76], [3.846, 0.0, 4.76], [0.0, 3.846, 4.76], [0.0, 7.693, 4.76], [0.0, 0.0, 4.76], [3.854, 5.767, 6.111], [3.856, 9.611, 6.122], [3.854, 1.929, 6.132], [7.681, 5.774, 6.122], [7.682, 9.618, 6.112], [7.68, 1.917, 6.133], [1.928, 5.739, 7.452], [1.915, 9.635, 7.452], [1.92, 1.918, 7.481], [5.758, 5.769, 7.495], [5.777, 9.606, 7.496], [5.766, 1.919, 7.522], [1.923, 7.687, 8.748], [1.863, 3.84, 8.837], [1.976, 11.534, 8.838], [5.756, 3.87, 8.87], [5.774, 11.506, 8.869], [5.767, 7.687, 8.866], [0.055, 11.532, 10.153], [3.781, 3.841, 10.154], [3.761, 7.797, 10.172], [0.084, 7.575, 10.172], [7.677, 3.914, 10.26], [3.855, 11.461, 10.26], [3.884, 1.883, 11.549], [7.655, 1.948, 11.541], [0.14, 9.552, 11.5], [3.695, 5.818, 11.505], [0.019, 5.718, 11.84], [3.818, 9.654, 11.842], [5.765, 7.682, 11.919], [5.995, 11.33, 12.344], [5.538, 4.045, 12.336], [1.919, 7.683, 12.588], [1.921, 1.909, 12.856], [2.09, 4.574, 13.573], [1.748, 10.79, 13.577], [4.354, 1.176, 14.255], [7.12, 8.808, 14.174], [4.413, 6.573, 14.186], [7.173, 2.641, 14.234], [7.232, 5.757, 14.842], [4.304, 9.616, 14.867], [6.987, 11.493, 15.571], [4.532, 3.886, 15.564], [1.921, 1.93, 15.794], [1.917, 7.686, 15.596], [1.938, 10.508, 16.944], [4.524, 6.745, 17.175], [7.018, 2.981, 17.216], [4.481, 0.847, 17.261], [7.002, 8.609, 17.149], [1.874, 4.872, 16.955], [7.058, 11.519, 18.68], [1.933, 7.686, 18.684], [4.409, 3.828, 18.679], [1.9, 1.914, 18.847], [4.484, 9.58, 18.62], [7.034, 5.789, 18.646], [7.045, 8.634, 20.276], [1.888, 4.802, 20.203], [4.44, 0.971, 20.389], [1.921, 10.589, 20.178], [4.497, 6.688, 20.332], [7.018, 2.872, 20.24]]}, "structure_relaxed_in_r2scan": {"lattice_angstrom": [[7.693, 0.0, 0.0], [0.0, 11.539, 0.0], [2.527, -2.831, 37.202]], "species": ["In", "In", "In", "Sc", "Sc", "Sc", "In", "In", "In", "In", "In", "In", "In", "In", "Sc", "Sc", "Sc", "In", "Sc", "Si", "Si", "Si", "Si", "Si", "Si", "Sc", "Si", "Si", "Si", "Si", "Si", "Si", "Si", "Si", "Si", "Si", "Si", "Si", "Si", "Si", "Si", "Si", "Si", "Si", "Si", "Si", "Si", "Si", "Si", "Si", "Si", "Si", "Si", "Si", "Si", "Si", "Si", "Si", "Si", "Si", "Si", "Si", "Si", "Si", "Si", "Si", "Si", "Si", "Si", "Si", "Si", "Si", "Si", "Si", "Si", "Si", "Si", "Si", "Si", "Si", "Si", "Si", "Si", "Si", "Si", "Si", "Si", "Si", "Si", "Si", "Si", "Si", "Si", "Si", "Si", "Si", "Si", "Si", "Si", "Si", "Si", "Si", "Si", "Si", "Si", "Si", "Si", "Si", "Si", "Si", "Si", "Si", "Si", "Si", "Si", "Si", "Si", "Si", "Si", "Si", "Si", "Si", "Sc", "Sc", "Sc", "Sc", "Si", "In", "In", "In", "In", "In", "In", "Sc", "Sc", "In", "In", "Sc", "In", "In", "In", "In", "In", "In", "In", "Sc", "Sc", "Sc", "In", "In", "In", "In", "In", "In", "In", "In", "In"], "cartesian_positions_angstrom": [[4.491, 2.842, -15.418], [1.932, 6.708, -15.391], [7.081, 10.544, -15.403], [1.96, 0.924, -15.354], [4.532, 8.602, -15.263], [7.051, 4.796, -15.184], [4.362, 5.648, -13.985], [7.235, 7.791, -13.844], [7.026, 1.874, -13.876], [4.572, 0.038, -13.729], [1.921, 9.613, -13.668], [1.94, 3.776, -13.71], [2.043, 0.955, -12.308], [4.314, 8.929, -12.198], [2.039, 6.518, -12.202], [4.531, 3.085, -12.258], [7.135, 10.746, -12.272], [7.446, 4.04, -11.744], [5.82, 6.483, -11.713], [7.677, 1.666, -10.411], [3.878, 5.15, -10.381], [0.001, 9.015, -10.208], [3.754, 1.34, -10.104], [3.868, 10.449, -10.056], [0.149, 6.562, -10.008], [3.866, 7.801, -9.432], [5.798, 1.864, -8.945], [5.801, 5.792, -8.941], [2.04, 5.729, -8.916], [1.857, 9.671, -8.856], [5.859, 9.713, -8.83], [1.807, 1.865, -8.861], [5.782, 3.835, -7.586], [1.903, 3.814, -7.52], [5.801, 0.046, -7.436], [1.971, 7.711, -7.463], [5.768, 7.723, -7.463], [1.848, 11.548, -7.432], [3.831, -0.001, -6.135], [3.857, 3.852, -6.174], [3.865, 7.699, -6.078], [-0.019, 0.001, -6.059], [-0.017, 3.844, -6.152], [0.021, 7.693, -6.136], [3.846, 1.923, -4.76], [3.846, 5.77, -4.76], [3.846, 9.616, -4.76], [0.0, 1.923, -4.76], [0.0, 5.77, -4.76], [0.0, 9.616, -4.76], [5.77, 9.616, -3.4], [5.77, 1.923, -3.4], [5.77, 5.77, -3.4], [1.923, 9.616, -3.4], [1.923, 1.923, -3.4], [1.923, 5.77, -3.4], [5.77, 11.539, -2.04], [5.77, 3.846, -2.04], [5.77, 7.693, -2.04], [1.923, 11.539, -2.04], [1.923, 3.846, -2.04], [1.923, 7.693, -2.04], [0.0, 7.693, -0.68], [0.0, 0.0, -0.68], [0.0, 3.846, -0.68], [3.846, 7.693, -0.68], [3.846, 0.0, -0.68], [3.846, 3.846, -0.68], [0.0, 9.616, 0.68], [0.0, 1.923, 0.68], [0.0, 5.77, 0.68], [3.846, 9.616, 0.68], [3.846, 1.923, 0.68], [3.846, 5.77, 0.68], [1.923, 5.77, 2.04], [1.923, 9.616, 2.04], [1.923, 1.923, 2.04], [5.77, 5.77, 2.04], [5.77, 9.616, 2.04], [5.77, 1.923, 2.04], [1.923, 7.693, 3.4], [1.923, 11.539, 3.4], [1.923, 3.846, 3.4], [5.77, 7.693, 3.4], [5.77, 11.539, 3.4], [5.77, 3.846, 3.4], [3.846, 3.846, 4.76], [3.846, 7.693, 4.76], [3.846, 0.0, 4.76], [0.0, 3.846, 4.76], [0.0, 7.693, 4.76], [0.0, 0.0, 4.76], [3.86, 5.766, 6.112], [3.854, 9.612, 6.121], [3.86, 1.929, 6.133], [7.682, 5.773, 6.12], [7.677, 9.619, 6.112], [7.676, 1.917, 6.133], [1.932, 5.747, 7.451], [1.91, 9.637, 7.452], [1.922, 1.922, 7.474], [5.764, 5.773, 7.499], [5.773, 9.61, 7.499], [5.769, 1.922, 7.538], [1.92, 7.69, 8.763], [1.871, 3.843, 8.829], [1.97, 11.54, 8.832], [5.772, 3.874, 8.878], [5.762, 11.508, 8.879], [5.767, 7.691, 8.861], [0.056, 11.532, 10.153], [3.785, 3.846, 10.149], [3.767, 7.809, 10.177], [0.073, 7.57, 10.177], [7.705, 3.909, 10.277], [3.831, 11.472, 10.279], [3.88, 1.893, 11.571], [7.652, 1.95, 11.572], [0.153, 9.552, 11.508], [3.691, 5.827, 11.503], [0.004, 5.71, 11.873], [3.836, 9.664, 11.867], [5.768, 7.688, 11.898], [6.01, 11.327, 12.347], [5.518, 4.046, 12.335], [1.925, 7.693, 12.568], [1.922, 1.938, 12.899], [2.1, 4.616, 13.59], [1.726, 10.78, 13.599], [4.356, 1.162, 14.262], [7.089, 8.781, 14.17], [4.443, 6.582, 14.166], [7.149, 2.667, 14.253], [7.241, 5.761, 14.859], [4.278, 9.608, 14.803], [6.968, 11.484, 15.573], [4.523, 3.882, 15.579], [1.899, 1.924, 15.763], [1.917, 7.688, 15.566], [1.941, 10.529, 17.009], [4.523, 6.748, 17.184], [7.037, 2.955, 17.229], [4.452, 0.883, 17.248], [7.001, 8.62, 17.172], [1.864, 4.845, 17.022], [7.009, 11.515, 18.668], [1.927, 7.676, 18.658], [4.457, 3.844, 18.679], [1.897, 1.901, 18.799], [4.469, 9.572, 18.635], [7.039, 5.802, 18.664], [7.026, 8.644, 20.303], [1.901, 4.835, 20.24], [4.441, 0.968, 20.361], [1.914, 10.562, 20.202], [4.509, 6.711, 20.348], [7.022, 2.877, 20.271]]}}, {"contact_face": "(100)", "contact_strains_percent": [-4.2, -4.2], "area_angstrom2": 74.0, "formula": "In40Sc20Si80", "electron_barrier_eV": 0.03, "hole_barrier_eV": 1.09, "interface_energy_J_per_m2": 0.71, "k_mesh": [4, 4, 1], "largest_force_eV_per_angstrom": 0.053, "relaxation_settled": true, "thickest_mixed_layer_angstrom": 0.6, "contact_atoms": 60, "contact_atoms_over_3.6_angstrom_from_the_semiconductors": 40, "structure_from_the_learned_potential": {"lattice_angstrom": [[3.846, 7.693, 0.0], [-7.693, 3.846, 0.0], [-1.951, 1.545, 39.048]], "species": ["In", "In", "In", "In", "In", "In", "In", "In", "Sc", "Sc", "In", "In", "Sc", "In", "Sc", "In", "Si", "Si", "Si", "Si", "Si", "Sc", "Sc", "Si", "Si", "Si", "Si", "Si", "Si", "Si", "Si", "Si", "Si", "Si", "Si", "Si", "Si", "Si", "Si", "Si", "Si", "Si", "Si", "Si", "Si", "Si", "Si", "Si", "Si", "Si", "Si", "Si", "Si", "Si", "Si", "Si", "Si", "Si", "Si", "Si", "Si", "Si", "Si", "Si", "Si", "Si", "Si", "Si", "Si", "Si", "Si", "Si", "Si", "Si", "Si", "Si", "Si", "Si", "Si", "Si", "Si", "Si", "Si", "Si", "Si", "Si", "Si", "Si", "Si", "Si", "Si", "Si", "Si", "Sc", "Sc", "Si", "Si", "Si", "Si", "Si", "In", "Sc", "In", "Sc", "In", "In", "Sc", "Sc", "In", "In", "In", "In", "In", "In", "In", "In", "Sc", "Sc", "Sc", "Sc", "In", "In", "In", "In", "In", "In", "In", "In", "In", "In", "In", "In", "Sc", "Sc", "Sc", "Sc", "In", "In", "In", "In"], "cartesian_positions_angstrom": [[-1.883, 7.852, -15.015], [-4.812, 6.762, -14.895], [1.055, 8.886, -14.84], [1.96, 5.918, -14.862], [-0.977, 4.95, -14.844], [-2.877, 10.767, -14.73], [0.018, 2.054, -14.643], [-3.786, 4.008, -14.62], [-0.083, 7.241, -12.694], [-3.602, 8.172, -12.621], [0.943, 4.264, -12.529], [-1.252, 10.143, -12.242], [-5.728, 5.383, -12.127], [2.975, 7.129, -12.139], [-1.819, 2.303, -12.037], [-2.307, 5.295, -12.02], [0.048, 8.837, -10.248], [0.024, 1.213, -10.215], [-3.944, 6.674, -10.252], [-3.85, 9.156, -10.117], [0.03, 6.491, -10.112], [-0.163, 3.9, -9.764], [-3.775, 3.877, -9.666], [-5.812, 5.801, -8.958], [-1.874, 1.809, -8.936], [-1.887, 9.529, -8.881], [-1.977, 5.954, -8.885], [1.945, 5.801, -8.816], [-5.733, 3.841, -7.561], [-1.921, 3.885, -7.546], [1.855, 3.854, -7.486], [1.959, 7.694, -7.428], [-1.917, 7.728, -7.372], [0.028, 7.692, -6.086], [-3.842, 3.846, -6.15], [-3.884, 7.694, -6.115], [-7.643, 3.852, -6.131], [-0.034, 3.842, -6.114], [0.0, 9.616, -4.76], [-3.846, 5.77, -4.76], [-3.846, 9.616, -4.76], [0.0, 1.923, -4.76], [0.0, 5.77, -4.76], [1.923, 5.77, -3.4], [-1.923, 1.923, -3.4], [-1.923, 5.77, -3.4], [-1.923, 9.616, -3.4], [-5.77, 5.77, -3.4], [1.923, 7.693, -2.04], [-1.923, 3.846, -2.04], [-1.923, 7.693, -2.04], [-5.77, 3.846, -2.04], [-5.77, 7.693, -2.04], [-3.846, 7.693, -0.68], [-7.693, 3.846, -0.68], [0.0, 3.846, -0.68], [0.0, 7.693, -0.68], [-3.846, 3.846, -0.68], [-3.846, 9.616, 0.68], [0.0, 1.923, 0.68], [0.0, 5.77, 0.68], [0.0, 9.616, 0.68], [-3.846, 5.77, 0.68], [-1.923, 5.77, 2.04], [-1.923, 9.616, 2.04], [-5.77, 5.77, 2.04], [1.923, 5.77, 2.04], [-1.923, 1.923, 2.04], [-1.923, 7.693, 3.4], [-5.77, 3.846, 3.4], [-5.77, 7.693, 3.4], [1.923, 7.693, 3.4], [-1.923, 3.846, 3.4], [0.0, 3.846, 4.76], [0.0, 7.693, 4.76], [-3.846, 3.846, 4.76], [-3.846, 7.693, 4.76], [-3.846, 11.539, 4.76], [0.034, 5.773, 6.113], [-0.051, 9.611, 6.13], [-3.808, 5.768, 6.113], [-3.848, 9.618, 6.147], [-0.029, 1.924, 6.085], [-5.775, 5.735, 7.37], [-1.96, 1.924, 7.427], [-1.853, 5.763, 7.484], [1.923, 5.735, 7.543], [-1.962, 9.625, 7.56], [-1.938, 3.816, 8.814], [-5.711, 7.509, 8.881], [-5.804, 3.934, 8.88], [1.871, 7.804, 8.936], [-1.882, 7.661, 8.952], [-3.922, 9.578, 9.674], [0.151, 5.709, 9.77], [-0.022, 3.116, 10.109], [-3.838, 4.309, 10.111], [-0.03, 8.392, 10.212], [-3.742, 6.784, 10.252], [-0.046, 0.773, 10.246], [-5.401, 8.155, 12.008], [1.819, 7.302, 12.031], [-2.981, 2.479, 12.132], [-1.965, 8.076, 12.136], [-6.451, 3.315, 12.258], [-0.941, 5.349, 12.54], [-4.082, 5.287, 12.618], [0.072, 2.371, 12.698], [-3.904, 9.438, 14.626], [-0.012, 7.549, 14.649], [-4.81, 2.679, 14.732], [0.978, 4.65, 14.845], [-1.957, 3.689, 14.866], [-1.056, 0.718, 14.845], [-2.879, 6.687, 14.902], [-5.805, 5.598, 15.011], [-3.847, 4.605, 17.193], [-0.042, 2.692, 17.221], [-1.916, 8.494, 17.193], [1.904, 6.533, 17.194], [-4.803, 7.528, 17.237], [-0.959, 5.622, 17.127], [-6.769, 3.617, 17.121], [-2.914, 1.703, 17.18], [-2.882, 6.532, 19.521], [0.933, 4.616, 19.53], [-4.832, 2.701, 19.522], [-0.964, 0.754, 19.524], [-5.785, 5.563, 19.506], [-1.936, 3.654, 19.513], [-3.852, 9.432, 19.544], [-0.009, 7.494, 19.54], [-3.845, 4.613, 21.848], [-0.026, 2.653, 21.848], [-1.9, 8.456, 21.821], [1.904, 6.543, 21.849], [-4.836, 7.464, 21.824], [-0.985, 5.523, 21.937], [-6.716, 3.686, 21.933], [-2.876, 1.752, 21.886]]}, "structure_relaxed_in_r2scan": {"lattice_angstrom": [[3.846, 7.693, 0.0], [-7.693, 3.846, 0.0], [-1.92, 1.535, 39.096]], "species": ["In", "In", "In", "In", "In", "In", "In", "In", "Sc", "Sc", "In", "In", "Sc", "In", "Sc", "In", "Si", "Si", "Si", "Si", "Si", "Sc", "Sc", "Si", "Si", "Si", "Si", "Si", "Si", "Si", "Si", "Si", "Si", "Si", "Si", "Si", "Si", "Si", "Si", "Si", "Si", "Si", "Si", "Si", "Si", "Si", "Si", "Si", "Si", "Si", "Si", "Si", "Si", "Si", "Si", "Si", "Si", "Si", "Si", "Si", "Si", "Si", "Si", "Si", "Si", "Si", "Si", "Si", "Si", "Si", "Si", "Si", "Si", "Si", "Si", "Si", "Si", "Si", "Si", "Si", "Si", "Si", "Si", "Si", "Si", "Si", "Si", "Si", "Si", "Si", "Si", "Si", "Si", "Sc", "Sc", "Si", "Si", "Si", "Si", "Si", "In", "Sc", "In", "Sc", "In", "In", "Sc", "Sc", "In", "In", "In", "In", "In", "In", "In", "In", "Sc", "Sc", "Sc", "Sc", "In", "In", "In", "In", "In", "In", "In", "In", "In", "In", "In", "In", "Sc", "Sc", "Sc", "Sc", "In", "In", "In", "In"], "cartesian_positions_angstrom": [[-1.892, 7.854, -15.008], [-4.836, 6.778, -14.896], [1.052, 8.885, -14.835], [1.95, 5.922, -14.873], [-0.976, 4.967, -14.869], [-2.906, 10.77, -14.737], [0.013, 2.054, -14.66], [-3.813, 4.005, -14.618], [-0.073, 7.223, -12.694], [-3.631, 8.193, -12.628], [0.899, 4.244, -12.525], [-1.295, 10.121, -12.214], [-5.706, 5.374, -12.092], [2.941, 7.132, -12.088], [-1.814, 2.338, -12.035], [-2.315, 5.334, -12.044], [0.057, 8.842, -10.246], [0.027, 1.19, -10.208], [-3.953, 6.675, -10.25], [-3.845, 9.128, -10.086], [0.012, 6.507, -10.099], [-0.117, 3.901, -9.746], [-3.748, 3.863, -9.687], [-5.815, 5.779, -8.972], [-1.861, 1.831, -8.952], [-1.875, 9.561, -8.89], [-1.999, 5.921, -8.892], [1.95, 5.794, -8.804], [-5.753, 3.854, -7.534], [-1.919, 3.866, -7.512], [1.876, 3.84, -7.482], [1.967, 7.705, -7.448], [-1.915, 7.731, -7.404], [0.028, 7.689, -6.099], [-3.85, 3.844, -6.142], [-3.874, 7.696, -6.116], [-7.653, 3.852, -6.119], [-0.017, 3.843, -6.11], [0.0, 9.616, -4.76], [-3.846, 5.77, -4.76], [-3.846, 9.616, -4.76], [0.0, 1.923, -4.76], [0.0, 5.77, -4.76], [1.923, 5.77, -3.4], [-1.923, 1.923, -3.4], [-1.923, 5.77, -3.4], [-1.923, 9.616, -3.4], [-5.77, 5.77, -3.4], [1.923, 7.693, -2.04], [-1.923, 3.846, -2.04], [-1.923, 7.693, -2.04], [-5.77, 3.846, -2.04], [-5.77, 7.693, -2.04], [-3.846, 7.693, -0.68], [-7.693, 3.846, -0.68], [0.0, 3.846, -0.68], [0.0, 7.693, -0.68], [-3.846, 3.846, -0.68], [-3.846, 9.616, 0.68], [0.0, 1.923, 0.68], [0.0, 5.77, 0.68], [0.0, 9.616, 0.68], [-3.846, 5.77, 0.68], [-1.923, 5.77, 2.04], [-1.923, 9.616, 2.04], [-5.77, 5.77, 2.04], [1.923, 5.77, 2.04], [-1.923, 1.923, 2.04], [-1.923, 7.693, 3.4], [-5.77, 3.846, 3.4], [-5.77, 7.693, 3.4], [1.923, 7.693, 3.4], [-1.923, 3.846, 3.4], [0.0, 3.846, 4.76], [0.0, 7.693, 4.76], [-3.846, 3.846, 4.76], [-3.846, 7.693, 4.76], [-3.846, 11.539, 4.76], [0.017, 5.773, 6.109], [-0.04, 9.61, 6.119], [-3.82, 5.766, 6.115], [-3.843, 9.618, 6.14], [-0.028, 1.927, 6.098], [-5.779, 5.732, 7.404], [-1.966, 1.908, 7.447], [-1.878, 5.776, 7.479], [1.92, 5.751, 7.51], [-1.941, 9.608, 7.532], [-1.949, 3.822, 8.799], [-5.694, 7.541, 8.892], [-5.819, 3.901, 8.888], [1.86, 7.783, 8.952], [-1.882, 7.683, 8.969], [-3.945, 9.6, 9.687], [0.116, 5.714, 9.738], [-0.013, 3.109, 10.095], [-3.848, 4.333, 10.08], [-0.032, 8.422, 10.205], [-3.742, 6.784, 10.248], [-0.058, 0.774, 10.246], [-5.385, 8.124, 12.038], [1.81, 7.274, 12.031], [-2.944, 2.481, 12.075], [-1.992, 8.084, 12.091], [-6.408, 3.336, 12.217], [-0.901, 5.368, 12.516], [-4.066, 5.265, 12.621], [0.066, 2.388, 12.688], [-3.888, 9.448, 14.612], [-0.019, 7.553, 14.651], [-4.793, 2.682, 14.725], [0.968, 4.64, 14.859], [-1.958, 3.686, 14.861], [-1.059, 0.724, 14.825], [-2.864, 6.676, 14.888], [-5.808, 5.6, 14.997], [-3.852, 4.63, 17.23], [-0.033, 2.675, 17.256], [-1.898, 8.466, 17.205], [1.895, 6.562, 17.18], [-4.799, 7.526, 17.236], [-0.963, 5.61, 17.135], [-6.756, 3.617, 17.127], [-2.903, 1.721, 17.174], [-2.88, 6.529, 19.559], [0.944, 4.616, 19.519], [-4.813, 2.696, 19.525], [-0.97, 0.755, 19.552], [-5.782, 5.563, 19.561], [-1.933, 3.644, 19.529], [-3.848, 9.428, 19.516], [-0.003, 7.5, 19.549], [-3.829, 4.582, 21.897], [-0.036, 2.68, 21.874], [-1.901, 8.469, 21.821], [1.918, 6.513, 21.848], [-4.827, 7.464, 21.846], [-0.971, 5.534, 21.948], [-6.718, 3.68, 21.952], [-2.877, 1.73, 21.908]]}}, {"contact_face": "(210)", "contact_strains_percent": [5.0, -6.1], "area_angstrom2": 88.8, "formula": "In35Sc18Si108", "electron_barrier_eV": 0.21, "hole_barrier_eV": 0.91, "interface_energy_J_per_m2": 0.73, "rough_electron_barriers_at_the_semiconductors_upper_and_lower_faces_from_the_field_in_its_middle_eV": [0.32, 0.1], "k_mesh": [4, 4, 1], "largest_force_eV_per_angstrom": 0.097, "relaxation_settled": true, "thickest_mixed_layer_angstrom": 1.5, "contact_atoms": 53, "contact_atoms_over_3.6_angstrom_from_the_semiconductors": 29, "structure_from_the_learned_potential": {"lattice_angstrom": [[3.846, 7.693, 0.0], [-7.693, 7.693, 0.0], [-0.189, 0.454, 37.573]], "species": ["In", "In", "In", "In", "In", "In", "Sc", "Sc", "In", "In", "In", "In", "Sc", "Sc", "In", "Si", "Si", "Si", "Si", "Si", "Si", "Sc", "Sc", "Si", "Si", "Si", "Si", "Si", "Si", "Si", "Si", "Si", "Si", "Si", "Si", "Si", "Si", "Si", "Si", "Si", "Si", "Si", "Si", "Si", "Si", "Si", "Si", "Si", "Si", "Si", "Si", "Si", "Si", "Si", "Si", "Si", "Si", "Si", "Si", "Si", "Si", "Si", "Si", "Si", "Si", "Si", "Si", "Si", "Si", "Si", "Si", "Si", "Si", "Si", "Si", "Si", "Si", "Si", "Si", "Si", "Si", "Si", "Si", "Si", "Si", "Si", "Si", "Si", "Si", "Si", "Si", "Si", "Si", "Si", "Si", "Si", "Si", "Si", "Si", "Si", "Si", "Si", "Si", "Si", "Si", "Si", "Si", "Si", "Si", "Si", "Si", "Si", "Si", "Si", "Si", "Si", "Si", "Si", "Si", "Si", "Si", "Si", "Si", "Si", "Si", "Sc", "Sc", "Sc", "Sc", "In", "In", "In", "In", "Sc", "Sc", "In", "In", "In", "In", "In", "In", "Sc", "Sc", "In", "In", "In", "In", "In", "In", "Sc", "Sc", "In", "In", "In", "In", "In", "In", "Sc", "Sc", "In", "In"], "cartesian_positions_angstrom": [[1.998, 4.92, -15.874], [0.073, 1.039, -15.877], [-1.902, 8.727, -15.84], [-3.842, 4.976, -15.819], [-0.833, 3.822, -15.05], [0.913, 7.718, -14.818], [-2.965, 11.468, -14.634], [-4.717, 7.557, -14.53], [0.001, 10.596, -13.829], [-3.931, 14.169, -13.727], [-5.782, 10.193, -13.708], [-1.957, 6.205, -13.686], [-0.956, 1.68, -13.034], [0.951, 5.31, -12.998], [-2.476, 9.067, -12.878], [-0.154, 7.755, -11.945], [-4.316, 11.824, -11.945], [-4.551, 7.704, -11.617], [-6.91, 7.772, -11.47], [-2.983, 3.823, -11.476], [-0.633, 3.84, -11.39], [-1.822, 11.492, -11.136], [2.078, 7.594, -10.596], [-3.98, 9.736, -10.4], [-3.817, 5.847, -10.308], [-0.045, 5.835, -10.272], [0.059, 9.548, -10.265], [-3.71, 13.424, -10.234], [-0.005, 2.005, -10.106], [-1.981, 9.625, -8.953], [-1.942, 5.84, -8.882], [-5.731, 9.672, -8.831], [-5.675, 5.706, -8.818], [1.947, 5.685, -8.822], [1.894, 9.591, -8.739], [-5.753, 7.7, -7.522], [-1.942, 7.733, -7.516], [-1.91, 11.488, -7.486], [-1.94, 3.898, -7.495], [1.927, 7.64, -7.441], [-5.762, 11.52, -7.42], [3.876, 7.684, -6.126], [-0.02, 3.855, -6.116], [-0.025, 7.695, -6.128], [-0.0, 11.532, -6.117], [-3.849, 7.7, -6.131], [-3.823, 11.542, -6.107], [0.0, 1.923, -4.76], [0.0, 5.77, -4.76], [0.0, 9.616, -4.76], [-3.846, 5.77, -4.76], [-3.846, 9.616, -4.76], [-3.846, 13.462, -4.76], [-1.923, 13.462, -3.4], [-5.77, 9.616, -3.4], [1.923, 5.77, -3.4], [1.923, 9.616, -3.4], [-1.923, 5.77, -3.4], [-1.923, 9.616, -3.4], [-5.77, 7.693, -2.04], [-5.77, 11.539, -2.04], [1.923, 7.693, -2.04], [-1.923, 3.846, -2.04], [-1.923, 7.693, -2.04], [-1.923, 11.539, -2.04], [0.0, 11.539, -0.68], [-3.846, 7.693, -0.68], [-3.846, 11.539, -0.68], [3.846, 7.693, -0.68], [0.0, 3.846, -0.68], [0.0, 7.693, -0.68], [-3.846, 5.77, 0.68], [-3.846, 9.616, 0.68], [-3.846, 13.462, 0.68], [0.0, 1.923, 0.68], [0.0, 5.77, 0.68], [0.0, 9.616, 0.68], [1.923, 9.616, 2.04], [-1.923, 5.77, 2.04], [-1.923, 9.616, 2.04], [-1.923, 13.462, 2.04], [-5.77, 9.616, 2.04], [1.923, 5.77, 2.04], [-1.923, 3.846, 3.4], [-1.923, 7.693, 3.4], [-1.923, 11.539, 3.4], [-5.77, 7.693, 3.4], [-5.77, 11.539, 3.4], [1.923, 7.693, 3.4], [3.846, 7.693, 4.76], [0.0, 3.846, 4.76], [0.0, 7.693, 4.76], [0.0, 11.539, 4.76], [-3.846, 7.693, 4.76], [-3.846, 11.539, 4.76], [-0.003, 1.925, 6.122], [0.001, 5.761, 6.134], [-0.011, 9.622, 6.124], [-3.835, 5.772, 6.118], [-3.836, 9.603, 6.128], [-3.865, 13.472, 6.114], [-5.778, 5.839, 7.434], [-5.769, 9.565, 7.475], [-1.932, 1.962, 7.478], [-1.921, 5.718, 7.501], [-1.919, 9.598, 7.511], [1.922, 5.765, 7.508], [-1.909, 11.624, 8.737], [-5.714, 11.474, 8.815], [1.88, 7.752, 8.809], [-1.954, 7.621, 8.859], [-5.814, 7.687, 8.911], [-1.891, 3.827, 8.945], [-3.771, 11.509, 10.141], [-0.026, 7.583, 10.189], [-0.08, 11.569, 10.199], [0.151, 3.721, 10.248], [-3.859, 7.578, 10.249], [3.739, 7.699, 10.244], [-0.768, 9.633, 11.394], [-3.166, 9.584, 11.425], [-4.564, 13.42, 11.429], [0.692, 5.689, 11.627], [-3.928, 5.655, 11.796], [0.083, 1.784, 11.836], [-1.533, 4.067, 12.252], [1.362, 8.264, 12.408], [-5.035, 8.033, 12.796], [-2.809, 11.91, 12.875], [-1.909, 6.949, 13.42], [-5.829, 10.885, 13.48], [-3.938, 14.609, 13.789], [-0.018, 10.677, 13.789], [0.844, 5.746, 14.534], [-0.884, 1.965, 14.686], [-2.999, 9.503, 14.67], [-4.81, 5.751, 14.774], [-1.938, 4.68, 15.482], [-0.008, 8.401, 15.528], [-3.944, 12.312, 15.734], [-5.848, 8.507, 15.722], [-3.002, 7.295, 16.726], [-1.116, 11.119, 16.702], [0.918, 3.496, 16.668], [2.768, 7.322, 16.758], [-0.115, 6.167, 17.604], [-2.048, 2.364, 17.613], [-5.892, 6.15, 17.746], [-3.941, 9.991, 17.755], [-6.814, 8.851, 18.725], [-4.915, 12.672, 18.745], [-3.038, 5.005, 18.692], [-1.046, 8.857, 18.65], [-3.968, 7.692, 19.783], [-2.065, 11.521, 19.79], [1.815, 7.711, 19.717], [-0.114, 3.838, 19.636], [0.817, 10.408, 20.693], [-1.031, 6.576, 20.598], [-2.982, 14.204, 20.816], [-4.938, 10.331, 20.851]]}, "structure_relaxed_in_r2scan": {"lattice_angstrom": [[3.846, 7.693, 0.0], [-7.693, 7.693, 0.0], [-0.197, 0.351, 37.611]], "species": ["In", "In", "In", "In", "In", "In", "Sc", "Sc", "In", "In", "In", "In", "Sc", "Sc", "In", "Si", "Si", "Si", "Si", "Si", "Si", "Sc", "Sc", "Si", "Si", "Si", "Si", "Si", "Si", "Si", "Si", "Si", "Si", "Si", "Si", "Si", "Si", "Si", "Si", "Si", "Si", "Si", "Si", "Si", "Si", "Si", "Si", "Si", "Si", "Si", "Si", "Si", "Si", "Si", "Si", "Si", "Si", "Si", "Si", "Si", "Si", "Si", "Si", "Si", "Si", "Si", "Si", "Si", "Si", "Si", "Si", "Si", "Si", "Si", "Si", "Si", "Si", "Si", "Si", "Si", "Si", "Si", "Si", "Si", "Si", "Si", "Si", "Si", "Si", "Si", "Si", "Si", "Si", "Si", "Si", "Si", "Si", "Si", "Si", "Si", "Si", "Si", "Si", "Si", "Si", "Si", "Si", "Si", "Si", "Si", "Si", "Si", "Si", "Si", "Si", "Si", "Si", "Si", "Si", "Si", "Si", "Si", "Si", "Si", "Si", "Sc", "Sc", "Sc", "Sc", "In", "In", "In", "In", "Sc", "Sc", "In", "In", "In", "In", "In", "In", "Sc", "Sc", "In", "In", "In", "In", "In", "In", "Sc", "Sc", "In", "In", "In", "In", "In", "In", "Sc", "Sc", "In", "In"], "cartesian_positions_angstrom": [[1.953, 5.034, -15.866], [0.056, 1.19, -15.871], [-1.93, 8.798, -15.813], [-3.87, 5.099, -15.785], [-0.877, 3.94, -15.028], [0.844, 7.836, -14.799], [-3.015, 11.595, -14.707], [-4.728, 7.709, -14.6], [-0.075, 10.69, -13.832], [-3.955, 14.348, -13.787], [-5.749, 10.293, -13.555], [-2.141, 6.272, -13.525], [-0.916, 1.772, -13.03], [0.841, 5.424, -13.018], [-2.579, 9.243, -12.882], [-0.284, 7.727, -11.92], [-4.359, 12.23, -12.125], [-4.52, 7.621, -11.608], [-6.869, 7.797, -11.483], [-3.042, 3.73, -11.438], [-0.682, 3.85, -11.368], [-1.97, 11.504, -11.091], [2.067, 7.518, -10.665], [-3.851, 9.625, -10.349], [-3.803, 5.773, -10.306], [-0.025, 5.805, -10.246], [0.041, 9.473, -10.253], [-3.711, 13.475, -10.187], [-0.027, 1.982, -10.158], [-1.946, 9.534, -8.881], [-1.924, 5.8, -8.877], [-5.724, 9.632, -8.893], [-5.657, 5.704, -8.8], [1.94, 5.676, -8.79], [1.917, 9.566, -8.742], [-5.746, 7.695, -7.522], [-1.921, 7.67, -7.465], [-1.908, 11.46, -7.484], [-1.936, 3.866, -7.495], [1.937, 7.626, -7.431], [-5.762, 11.474, -7.444], [3.882, 7.684, -6.127], [-0.013, 3.846, -6.123], [-0.002, 7.685, -6.112], [0.005, 11.532, -6.118], [-3.85, 7.696, -6.124], [-3.828, 11.534, -6.117], [0.0, 1.923, -4.76], [0.0, 5.77, -4.76], [0.0, 9.616, -4.76], [-3.846, 5.77, -4.76], [-3.846, 9.616, -4.76], [-3.846, 13.462, -4.76], [-1.923, 13.462, -3.4], [-5.77, 9.616, -3.4], [1.923, 5.77, -3.4], [1.923, 9.616, -3.4], [-1.923, 5.77, -3.4], [-1.923, 9.616, -3.4], [-5.77, 7.693, -2.04], [-5.77, 11.539, -2.04], [1.923, 7.693, -2.04], [-1.923, 3.846, -2.04], [-1.923, 7.693, -2.04], [-1.923, 11.539, -2.04], [0.0, 11.539, -0.68], [-3.846, 7.693, -0.68], [-3.846, 11.539, -0.68], [3.846, 7.693, -0.68], [0.0, 3.846, -0.68], [0.0, 7.693, -0.68], [-3.846, 5.77, 0.68], [-3.846, 9.616, 0.68], [-3.846, 13.462, 0.68], [0.0, 1.923, 0.68], [0.0, 5.77, 0.68], [0.0, 9.616, 0.68], [1.923, 9.616, 2.04], [-1.923, 5.77, 2.04], [-1.923, 9.616, 2.04], [-1.923, 13.462, 2.04], [-5.77, 9.616, 2.04], [1.923, 5.77, 2.04], [-1.923, 3.846, 3.4], [-1.923, 7.693, 3.4], [-1.923, 11.539, 3.4], [-5.77, 7.693, 3.4], [-5.77, 11.539, 3.4], [1.923, 7.693, 3.4], [3.846, 7.693, 4.76], [0.0, 3.846, 4.76], [0.0, 7.693, 4.76], [0.0, 11.539, 4.76], [-3.846, 7.693, 4.76], [-3.846, 11.539, 4.76], [-0.0, 1.924, 6.12], [-0.0, 5.761, 6.128], [-0.002, 9.618, 6.118], [-3.826, 5.774, 6.115], [-3.83, 9.603, 6.126], [-3.86, 13.468, 6.108], [-5.768, 5.836, 7.424], [-5.764, 9.569, 7.47], [-1.926, 1.963, 7.476], [-1.915, 5.73, 7.508], [-1.908, 9.592, 7.502], [1.921, 5.766, 7.488], [-1.867, 11.611, 8.716], [-5.706, 11.485, 8.804], [1.885, 7.74, 8.786], [-1.954, 7.633, 8.88], [-5.801, 7.685, 8.899], [-1.877, 3.836, 8.942], [-3.741, 11.508, 10.084], [-0.006, 7.589, 10.186], [-0.061, 11.601, 10.215], [0.158, 3.722, 10.255], [-3.861, 7.576, 10.273], [3.749, 7.721, 10.217], [-0.812, 9.669, 11.391], [-3.187, 9.621, 11.374], [-4.517, 13.417, 11.362], [0.799, 5.696, 11.622], [-3.952, 5.638, 11.85], [0.031, 1.752, 11.888], [-1.43, 4.174, 12.329], [1.262, 8.294, 12.456], [-4.95, 8.07, 12.859], [-2.908, 11.877, 12.905], [-1.865, 7.007, 13.454], [-5.873, 10.921, 13.42], [-3.938, 14.622, 13.76], [0.011, 10.744, 13.778], [0.864, 5.778, 14.57], [-0.88, 1.952, 14.704], [-2.975, 9.52, 14.756], [-4.829, 5.752, 14.761], [-1.91, 4.712, 15.51], [-0.048, 8.447, 15.546], [-3.991, 12.299, 15.729], [-5.841, 8.521, 15.728], [-3.033, 7.306, 16.788], [-1.126, 11.127, 16.737], [0.904, 3.502, 16.667], [2.75, 7.327, 16.758], [-0.136, 6.175, 17.622], [-2.058, 2.366, 17.625], [-5.922, 6.141, 17.753], [-3.972, 10.01, 17.79], [-6.855, 8.841, 18.747], [-4.927, 12.705, 18.764], [-3.054, 5.006, 18.71], [-1.051, 8.866, 18.696], [-3.993, 7.702, 19.808], [-2.089, 11.515, 19.842], [1.779, 7.74, 19.76], [-0.107, 3.851, 19.656], [0.792, 10.447, 20.721], [-1.078, 6.569, 20.649], [-2.997, 14.234, 20.827], [-4.978, 10.355, 20.857]]}}], "notes_on_the_results": {"notes": ["at electron barriers under 0.11 eV the Fermi level is inside r²SCAN's own conduction band, whose electrons may hold the barrier up", "the search could add or remove atoms at the chemical potentials given, as if from a reservoir, and the interface energy includes what that gained; had the two crystals been their only source, with pure elements left over, the same cells would give 1.25 J/m², or less if those elements reacted in turn"]}, "run_times": ["structure search with the learned potential PET-MAD, 3 runs (140 to 161 atoms): 420 to 722 s each on 16 vCPUs (Intel Xeon).", "r²SCAN relaxation in our DFT code, 3 runs (140 to 161 atoms): 100 to 156 s each on 16 vCPUs (AMD EPYC, Intel Xeon).", "r²SCAN single point in our DFT code (157 atoms): 455 s on 16 vCPUs (AMD EPYC).", "r²SCAN single point in our DFT code, 2 runs (140 to 161 atoms): 119 to 188 s each on 16 vCPUs (AMD EPYC)."]}